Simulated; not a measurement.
{"film": "amorphous In–Ga–Zn oxide (In:Ga:Zn = 3:2:1)", "defect": "two H in an oxygen vacancy", "method": "Plane-wave PAW DFT in VASP 6.6.1, with the potentials In_d, Ga_d_GW, Zn, O and H, at 450 eV, in a periodic amorphous cell of about 72 metal atoms, made self-consistent at the one k-point (¼, ¼, ¼). Each run begins with a rough one in PBEsol, which in a charged cell gives a BRMIX warning, as it starts from neutral atoms. Every run is a single point at a structure that r²SCAN relaxed in our DFT code, in a cell that a learned potential had quenched. A defect's structure is a minimum from a search about one site. It needn't be the lowest there, nor its charge the stable one. The cell has one defect for about 100 O, and a uniform background cancels any charge. Its O are matched to the perfect film's by the least movement, which also names any vacant site, and a distance from the defect is from the nearest of that site and its H. r²SCAN and LAK are meta-GGAs, and HSE06 is a screened hybrid. A shift is a core electron's binding energy, as XPS sees it, less its element's mean in the perfect cell. An initial-state shift has no hole, and is that of the depth of r²SCAN's 1s level, for the metals too. A shift with the hole comes from the cost in total energy of taking an electron from one atom's O 1s, In 3d, Ga 2p or Zn 2p shell and out of the cell, while the valence electrons relax, without spin, and the atoms and the other core electrons are held. That cost less the 1s level's depth is set against its mean over eight O, or two atoms of that metal, drawn at random from the perfect cell, and the difference is added to the initial-state shift. A defect's cell is aligned with the perfect one on the levels of the half of the atoms that lie furthest from the defect. The atoms described are any hydroxyl's O, the nearest metal to any H on metal and, where electrons are trapped, the nearby metal or pair of metals whose spheres gain most s electrons in r²SCAN. Beside an H, those must also match the metals that hold the electrons in our DFT code. If that leaves no O or no metal, the most changed one is added, which is that within 4 Å whose 1s level the defect moves most, up or down. In, Ga and Zn count as bonded to O within 2.65, 2.35 and 2.5 Å, and to H within 2.45, 2.2 and 2.25, and H to O within 1.3.", "film's_making": "The film is modelled by 8 cubic, periodic and stoichiometric cells of 174 atoms, with no surface and no hydrogen of their own. A learned potential cooled each from a melt, at 10 K/ps from 1,900 to 700 K, at no pressure. r²SCAN relaxed the cells to zero pressure, though a cube keeps a shear stress of about 1 GPa, and aged them: it put a vacancy (neutral, and +2) or a proton at each O, or a hydride beside each metal atom, relaxed, undid that and relaxed again, and kept any form that was over 0.04 eV lower with no O–O or metal–metal bond. A wider search can still find lower ones. A sputtered or ALD film isn't made so, and its structure may differ.", "known_errors": "An initial-state shift can have the wrong sign beside a defect: in our first 450 or so defects, r²SCAN's hole added 0.4 to 1.0 eV at a hydroxyl, and took 0.3 to 1.0 eV from a metal with trapped electrons, 0.2 ± 0.1 from a hydride's metal and 0.1 ± 0.2 from an O beside a vacancy. Beside a charged defect that was alone, with no free carriers, the shifts would be roughly 0.2 eV higher for each positive charge and lower for each negative one, which can be 100% of them, and that isn't added. The few drawn atoms leave the zero of the shifts with a hole unsure by about 0.04 eV, or 8% of a shift of 0.5 eV. In five defects' cells, a cutoff of 600 eV or four k-points moved r²SCAN's shifts by at most 0.01 eV, or 2% of their mean size. Between gases, such shifts were within about 5% of those of PySCF with all electrons, though each metal had only two or three gases. No larger cell was tried, and no second code has repeated a film.", "lab_check": "Against hydroxyls' measured O 1s shifts in eight crystalline hydroxides and oxyhydroxides, r²SCAN's were 14% (0.16 eV) off on average, mostly too small, which passes our bar of 25%. LAK's and HSE06's were 12% off. In amorphous InGaZnO₄, ZnGa₂O₄ and ZnAl₂O₄, seven separations of O 1s from a metal's line, less the same in that metal's own oxide, were 92% (0.23 eV) off in r²SCAN, which misses that bar, though the sources themselves scatter by 0.1 to 0.3 eV. The shifts of metal–metal bonds in GaSe and InSe had the right sign and were 33% too small, but are too few for a test. No shift at a vacancy or a hydride was checked.", "series": "XPS shifts: pairs of H in oxygen vacancies in amorphous In–Ga–Zn oxide (In:Ga:Zn = 3:2:1)", "cell": {"name": "cell 7, site 80", "atoms_with_no_defect": "In36 Ga24 Zn12 O102", "side_Å": 13.07, "film's_density_g/cm³": 6.15}, "charge": "0", "hydrogen_is": "two H on metals", "metals_about_the_vacant_site_in_the_perfect_film": "In2Ga2", "atoms_within_4_Å_of_the_defect_or_described_below,_by_their_numbers_in_this_cell,_xyz_in_Å": "the vacant site: -0.29 -0.11 -0.33; H 173: 0.00 0.00 0.00; H 174: -2.07 -0.37 -0.55; Ga 54: 0.26 1.46 0.54; Ga 46: -0.96 -1.51 0.00; In 15: -3.88 -0.27 0.07; O 84: 0.64 -2.14 -0.84; O 126: -0.40 0.53 -2.67; O 90: -2.19 -2.83 -0.57; O 120: -0.76 -1.69 1.84; O 143: 1.48 2.12 -0.72; O 85: 2.39 -0.47 1.23; O 98: 0.49 1.29 2.35; O 136: -3.15 0.29 1.88; O 164: -3.95 1.53 -1.22; O 170: -1.03 2.57 -0.28; In 5: 0.89 -1.11 -2.76; O 144: -4.61 -1.23 -1.70; In 4: 0.83 -0.82 2.94; O 108: 2.75 -0.40 -1.95; In 6: -3.24 -2.87 -2.57; In 29: 0.10 2.71 -2.26; O 163: -2.24 -1.47 -3.82; Ga 42: -1.67 0.26 -3.97; Ga 55: -4.78 0.32 -2.72; Ga 57: 2.97 1.38 -1.39; In 17: 3.23 -1.56 -0.26; O 168: -3.32 1.18 -3.59; O 89: -4.95 -2.36 0.76; Ga 38: -3.56 -3.72 0.39; In 23: -2.99 -1.43 2.97; Ga 49: -3.19 2.85 -2.38", "about_this_form": ["The film doesn't go back once this defect is undone, so its changes include a lasting rearrangement."], "atoms": [{"line": "O 1s of atom 144", "is": "the most changed O within 4 Å", "neighbours_(and_how_many_O_each_metal_has)": "Ga at 1.86 Å (5 O), Zn at 2.05 Å (4 O), In at 2.14 Å (5 O), In at 2.30 Å (6 O)", "from_the_defect_Å": 2.92, "in_the_perfect_film": "Ga at 1.82 Å (5 O), Zn at 1.97 Å (4 O), In at 2.19 Å (6 O), In at 2.52 Å (6 O)", "moved_from_there_Å": 0.1, "initial-state_shift_in_r²SCAN_eV": 0.99, "of_which_the_change_from_the_perfect_film_eV": 0.99, "shift_with_the_hole_eV": {"r²SCAN": 1.0, "LAK": 1.03, "HSE06": 1.03}}, {"line": "Ga 2p of atom 54", "is": "the nearest metal to an H on metal", "neighbours": "O at 1.83, 1.88 and 1.89 Å; H at 1.58 Å; nearest metal In at 3.07 Å", "from_the_defect_Å": 1.58, "in_the_perfect_film": "O at 1.82, 1.86, 1.88 and 1.88 Å; nearest metal Ga at 2.93 Å", "moved_from_there_Å": 0.19, "initial-state_shift_in_r²SCAN_eV": 0.33, "of_which_the_change_from_the_perfect_film_eV": 0.07, "shift_with_the_hole_eV": {"r²SCAN": 0.12, "LAK": 0.11, "HSE06": 0.11}}, {"line": "Ga 2p of atom 46", "is": "the nearest metal to an H on metal", "neighbours": "O at 1.87, 1.89 and 1.92 Å; H at 1.68 and 1.79 Å; nearest metal Ga at 3.15 Å", "from_the_defect_Å": 1.59, "in_the_perfect_film": "O at 1.79, 1.83, 1.89 and 1.90 Å; nearest metal Ga at 2.93 Å", "moved_from_there_Å": 1.9, "initial-state_shift_in_r²SCAN_eV": 0.56, "of_which_the_change_from_the_perfect_film_eV": 0.45, "shift_with_the_hole_eV": {"r²SCAN": 0.23, "LAK": 0.23, "HSE06": 0.25}}], "other_atoms_within_4_Å": {"columns": "the atom (and its neighbours), its distance from the defect in Å, its initial-state shift in r²SCAN, and the change in that from the perfect film, in eV", "rows": ["In 15 (5 O and 1 H, was 6 O) 1.92 0.78 0.65", "O 84 (InGa2, was In2Ga2) 2.29 0.59 0.23", "O 126 (In2Ga) 2.43 0.17 0.70", "O 90 (InGa2, was In2Ga) 2.46 -0.08 0.84", "O 120 (In2Ga2, was InGa2) 2.62 0.33 0.38", "O 143 (InGa2) 2.68 0.38 0.12", "O 85 (In2Zn, was InGaZn) 2.72 -0.39 -0.19", "O 98 (In2Ga) 2.73 0.16 0.12", "O 136 (In3) 2.74 0.21 0.42", "O 164 (In2Ga2) 2.76 0.57 0.22", "O 170 (InGa2) 2.78 0.08 -0.06", "In 5 (5 O, was 6 O) 2.88 0.47 0.41", "In 4 (6 O) 3.16 0.69 0.30", "O 108 (In2GaZn) 3.40 1.04 0.57", "In 6 (6 O) 3.42 -0.37 0.45", "In 29 (6 O) 3.44 -0.30 0.08", "O 163 (InGa2, was In3Ga) 3.45 0.01 0.21", "Ga 42 (4 O, was 5 O) 3.50 0.29 0.39", "Ga 55 (5 O) 3.53 0.48 0.38", "Ga 57 (4 O) 3.56 0.47 0.25", "In 17 (4 O, was 6 O) 3.59 0.59 0.39", "O 168 (InGa3) 3.63 0.72 0.20", "O 89 (In2GaZn) 3.73 0.76 0.64", "Ga 38 (5 O) 3.79 0.01 0.44", "In 23 (5 O, was 6 O) 3.79 0.05 0.08", "Ga 49 (5 O) 3.87 0.42 -0.06"]}, "initial-state_shifts_in_r²SCAN_of_the_cell's_101_O": {"mean_change_from_the_perfect_film_of_the_15_within_4_Å_eV": 0.36, "greatest_eV": {"here": 1.16, "at_the_same_sites_in_the_perfect_film": 0.68}, "number_over_+0.8_eV": {"here": 4, "at_the_same_sites_in_the_perfect_film": 0}}, "mean_seconds_for_one_hole_on_16_vCPUs,_with_the_last_two_starting_from_r²SCAN's_orbitals": {"the start in PBEsol": 311, "r²SCAN": 447, "LAK": 585, "HSE06": 3339}, "run_times": ["r²SCAN ground state, with core levels and field gradients, in VASP, 2 runs (174 to 175 atoms): 758 to 1,096 s each on 16 vCPUs (AMD EPYC, Intel Xeon).", "single points with a core hole in r²SCAN, then LAK, then HSE06, in VASP, 3 runs (175 atoms): 4,106 to 5,445 s each on 16 vCPUs (AMD EPYC).", "LAK ground state, with core levels and field gradients, in VASP (175 atoms): 659 s on 16 vCPUs (Intel Xeon).", "HSE06 ground state, with core levels and field gradients, in VASP (175 atoms): 4,201 s on 16 vCPUs (AMD EPYC)."]}